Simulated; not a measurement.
{"formula": "Cs2PtBr4", "space_group": "P4/mmm", "property": "refractive index and optical absorption", "method": {"name": "r²SCAN with spin–orbit coupling, by independent particles, with the shift that would give HSE06's gap without the coupling, and without excitons, local fields or phonons", "program": "dft", "known_error": "In our tests it missed 15 measured gaps of compounds of Tl, Pb or Bi by 0.4 eV on average, mostly too low, and eight refractive indices were 4% too high."}, "notes": ["Each transition is smeared by 0.1 eV, which limits how well an onset is placed.", "The onsets share the error of HSE06's gap. In our tests on nine compounds of Pd, Pt or Ir without moments, none an oxide, fluoride or chloride, HSE06 missed the measured gap by 0.3 eV on average, either way.", "The remaining notes are on the crystal's structure and ground state.", "In our tests on compounds of Rh, Ir, Pd, Pt or Au with oxygen or a halogen, the gap in r²SCAN+rVV10 was typically 30 to 50% narrower than HSE06's, which may itself be too wide.", "With spin–orbit coupling a gap in r²SCAN+rVV10 is usually too narrow, so it needn't be nearer the real one than the gap without."], "structure": {"cell": {"a": 7.59, "c": 4.9}, "sites": [["Cs", "2e", 0, 0.5, 0.5], ["Pt", "1a", 0, 0, 0], ["Br", "4j", 0.2286, 0.2286, 0]], "relaxed_in": "r²SCAN+rVV10", "starting_structure": "a calculated one, made by putting other elements into a structure from the Materials Project or the Crystallography Open Database and relaxing it with the learned potential PET-OMat"}, "values": {"refractive_index_at_long_wavelengths": 1.77, "electronic_permittivity": 3.12, "refractive_index_at_589_nm": 1.81, "refractive_index_at_589_nm_by_polarisation": {"across c": 1.87, "along c": 1.68}, "birefringence_at_long_wavelengths": 0.165, "birefringence_at_589_nm": 0.19, "abbe_number": null, "onset_of_direct_absorption_at_1_per_μm_eV": 4.32, "onset_above_band_gap_eV": 1.59, "onset_of_direct_absorption_at_10_per_μm_eV": 4.66, "direct_absorption_at_589_nm_per_μm": 0, "efficiency_of_an_ideal_solar_cell_0.5_μm_thick_by_direct_absorption_percent": 0.3}, "ground_state": {"method": "r²SCAN+rVV10", "program": "dft", "energy_above_hull_meV_per_atom": 68, "magnetic_order": "none"}, "notes_on_the_results": {"notes": ["Every transition is moved up by 1.08 eV, which without the coupling would make the least direct gap 3.06 eV, as in HSE06. The coupling narrows r²SCAN's least direct gap by 0.32 eV, to 1.66 eV, which the shift makes 2.73 eV. It narrows r²SCAN's band gap by 0.32 eV, and the same change turns the 3.06 eV in HSE06 into 2.73 eV.", "Direct absorption that is under 1 per μm, but can still matter in a thick piece, begins at the least direct gap of 2.73 eV.", "Some polarisation reaches 1 per μm at 4.26 eV, and at 4.91 eV all of them do, a spread of 0.65 eV. By axis, it is first reached at 4.26 eV across c and 4.91 eV along c.", "Up to 10 eV, the mean ε₂, smoothed by 0.1 eV, has peaks of 1.8 at 4.8 eV and 3.7 at 6.2 eV.", "The mean index rises by 0.0314 from 656 to 486 nm, for an Abbe number of 25.8, which doesn't count, since the crystal absorbs at or near those wavelengths.", "Sunlight (AM1.5G) offers 3.7 mA/cm² above the band gap of 2.73 eV, of which a film 500 nm thick on a mirror, with no reflection at its front, absorbs 0.1. With only the radiative loss of a perfect absorber with that gap, a film's efficiency would be 0.3%.", "Without the coupling, by the same functional and shift, absorption would reach 1 per μm at 4.31 eV, which is 1.25 eV above its band gap of 3.06 eV; the spread between polarisations would be 1.14 eV; the index at 589 nm would be 1.81; the Abbe number would be 25.7; a film's efficiency would be 0.2%."]}, "run_times": {"this_property": ["r²SCAN single point, 2 runs (7 atoms): 6 s (45 k-points) and 11 s (128 k-points) on 4 vCPUs (Intel Xeon).", "r²SCAN single point with band energies, 2 runs (7 atoms, 45 k-points): 7 s (bands at 15 k-points) and 12 s (bands at 43 k-points) on 4 vCPUs (Intel Xeon).", "HSE06 single point with band energies (7 atoms, 45 k-points, bands at 6 k-points): 10 s on 16 vCPUs (AMD EPYC).", "r²SCAN+SOC single point with band energies (7 atoms, 45 k-points, with a search for the band edges over many further k-points): 9 s on 16 vCPUs (Intel Xeon).", "r²SCAN+SOC single point with independent-particle optics (7 atoms, 54 k-points, 6,750-point k-mesh for the optics, 170 bands): 9.4 min on 16 vCPUs (Intel Xeon).", "r²SCAN single point with independent-particle optics (7 atoms, 54 k-points, 6,750-point k-mesh for the optics, 85 bands): 58 s on 16 vCPUs (Intel Xeon).", "r²SCAN single point with independent-particle optics (7 atoms, 54 k-points, 85 bands, k·p interpolation between the k-points): 56 s on 4 vCPUs (Intel Xeon).", "Together these used 2.9 vCPU-hours."]}}